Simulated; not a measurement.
{"formula": "WRuB4", "space_group": "P-6m2", "property": "plasma frequency and Fermi velocity", "method": {"name": "r²SCAN", "program": "The DFT code and BoltzTraP2 26.3.1", "known_error": "In our tests on 28 metals, its plasma frequencies missed the measured ones by 13% in the median and were mostly too high, most of all in the magnets Fe and FeSn, at 1.7 and 2.6 times the measured."}, "notes": ["BoltzTraP2 interpolated the bands from 260 irreducible k-points. The sums over the Fermi surface are at 300 K, without spin–orbit coupling. The plasma frequency is Drude's, unscreened. All electrons are taken to have one mean free path λ, which isn't calculated. Correlations that make electrons heavier are left out."], "values": {"plasma_frequency_eV": 5.1, "rms_fermi_velocity_1e5_m_per_s": 5.32, "resistivity_times_mean_free_path_1e-16_ohm_m2": 10.7, "lowest_plasma_frequency_eV": 3.68, "highest_plasma_frequency_eV": 7.14, "resistivity_times_mean_free_path_along_best_axis_1e-16_ohm_m2": 6.03, "resistivity_times_mean_free_path_along_worst_axis_1e-16_ohm_m2": 17.4}, "structure": {"cell": {"a": 2.915, "c": 7.488}, "sites": [["W", "1a", 0, 0, 0], ["Ru", "1d", "1/3", "2/3", 0.5], ["B", "2g", 0, 0, 0.3], ["B", "2h", "1/3", "2/3", 0.2087]], "relaxed_in": "r²SCAN", "starting_structure": "a calculated one, made by putting other elements into a structure from the Materials Project or the Crystallography Open Database and relaxing it with the learned potential PET-OMat"}, "ground_state": {"method": "r²SCAN", "program": "dft", "energy_above_hull_meV_per_atom": 44, "magnetic_order": "none"}, "notes_on_the_results": {"notes": ["The plasma frequency is 3.68 eV in the ab plane and 7.14 along c, with a root mean square of 5.10. On their own k-mesh, these sums have 0.32 states per eV and atom at the Fermi level.", "The resistivity times λ is 17.4 × 10⁻¹⁶ Ω m² in the ab plane and 6.03 along c, with a harmonic mean of 10.7.", "The remaining notes are on the crystal's structure and ground state.", "The crystal lies 44 meV per atom above another structure of this formula, one from our own calculations in space group Pmma."]}, "run_times": {"this_property": ["r²SCAN single point with band energies, 3 runs (6 atoms, 1,176 k-points): from 9 s (bands at 120 k-points) to 17 s (bands at 320 k-points) on 4 vCPUs (AMD EPYC), summing to 37 s.", "BoltzTraP2, band interpolation and Boltzmann transport, 2 runs (6 atoms, 2 bands): 6 s (120 irreducible k-points) and 6 s (260 irreducible k-points) on 4 vCPUs (AMD EPYC).", "Together these used 3.3 vCPU-minutes."]}}